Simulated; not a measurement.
{"formula": "CeRhAs", "space_group": "Pnma", "property": "the elastic constants, and the bulk, shear and Young's moduli", "method": {"name": "small strains, starting from the crystal as relaxed in revPBE+D3", "program": "our DFT code", "run_in": "revPBE+D3", "as_run": ["Our DFT code strained the relaxed crystal, in revPBE+D3."], "by_quantity": ["bulk modulus: revPBE+D3, Hill's mean"], "in_general": "The cell is strained slightly along each independent direction, its atoms are relaxed, and the elastic constants are read from the stresses, in the ground state's own method and magnetic order. The moduli are Hill's means for a dense polycrystal at 0 K. They say how a perfect crystal gives at first, and nothing of when it yields or breaks. Our DFT code, VASP or ABINIT gives the forces and stresses, and our own scripts fit the constants to them. Outside our DFT code they also relax the atoms, and they correct VASP's stress for its cutoff."}, "notes": ["Our DFT code strained the relaxed crystal, in revPBE+D3."], "values": {"bulk_modulus_in_GPa": 132, "shear_modulus_in_GPa": 52, "Young's_modulus_in_GPa": 137}, "structure": {"cell": {"a": 6.954, "b": 4.329, "c": 7.417}, "sites": [["Ce", "4c", -0.0061, 0.25, 0.2058], ["Rh", "4c", 0.2137, 0.25, 0.5791], ["As", "4c", 0.3011, 0.25, 0.9089]], "relaxed_in": "revPBE+D3", "starting_structure": "a measured one from the Crystallography Open Database"}, "notes_on_the_results": {"notes": ["Elastic constants in GPa (atoms relaxed under strains of about 2%, x along a and y in the plane of a and b): C₁₁ = 144, C₁₂ = 80.9, C₁₃ = 98.7, C₂₂ = 236, C₂₃ = 145, C₃₃ = 231, C₄₄ = 61.4, C₅₅ = 54.9, C₆₆ = 52.5.", "A polycrystal, by Hill's mean: bulk modulus 132 GPa, shear modulus 51.7 GPa, Young's modulus 137 GPa, Poisson's ratio 0.33."]}, "run_times": {"this_calculation": ["Our DFT code, revPBE+D3 relaxation in a fixed cell for the elastic constants, 6 runs (12 atoms, 1,440 k-points): from 2.5 min (5 steps) to 5.6 min (6 steps) on 16 vCPUs (AMD EPYC), summing to 24 min."]}}